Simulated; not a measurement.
{"formula": "CsCuMnBr6", "space_group": "P1", "property": "effective masses", "method": {"name": "r²SCAN+U+rVV10 without spin–orbit coupling or phonons, as the bare bands' conductivity masses, averaged over each edge's carriers at 300 K", "program": "The DFT code and BoltzTraP2 26.3.1"}, "notes": ["A carrier's mass is the harmonic mean over directions.", "The distance to the next band is the least at one k-point, among the states within 0.1 eV of the edge.", "The moments are held in their order, which a real crystal may have lost at 300 K. Another order, even of nearly the same energy, can halve or double a heavy mass.", "These masses can depend strongly on the U, and with the same U two codes differed by a quarter in one of our tests. Real carriers in such a crystal may hop as small polarons, which are left out.", "The remaining notes are on the crystal's structure and ground state.", "r²SCAN binds monovalent Cu in halides too weakly against divalent Cu and the metal, by 0.3 to 0.5 eV for each Cu atom in our tests against measurement. So it makes the real CuCl, CuBr and CuI unstable, and halides with less Cu too stable.", "r²SCAN+U+rVV10 can choose the wrong magnetic order, or give one to a crystal that really has none."], "caution": "Some of these results are doubtful; see the notes after them.", "structure": {"cell": {"a": 6.41, "b": 6.712, "c": 6.644, "alpha": 93.96, "beta": 102.14, "gamma": 103.99}, "sites": [["Cs", "1a", 0, 0, 0], ["Cu", "1a", 0.8694, 0.4314, 0.2782], ["Mn", "1a", 0.4617, 0.5363, 0.5449], ["Br", "1a", 0.208, 0.5807, 0.1783], ["Br", "1a", 0.5455, 0.223, 0.3771], ["Br", "1a", 0.4151, 0.8345, 0.7419], ["Br", "1a", 0.6593, 0.4038, -0.0789], ["Br", "1a", 0.8001, 0.7553, 0.4686], ["Br", "1a", 1.1013, 0.312, 0.577]], "relaxed_in": "r²SCAN+U+rVV10 (U = 1.7 eV on Mn)", "starting_structure": "a calculated one from the Alexandria database"}, "values": {"electron_mass_mₑ": 14, "electron_masses_by_direction_mₑ": {"at 10° from b": 7.8, "at 17° from the normal to the bc plane": 16, "at 9° from the normal to the ab plane": 50}, "electron_density_of_states_mass_mₑ": 8.7, "effective_density_of_conduction_states_at_300_K_per_cm3": 6.4e+20, "distance_to_the_next_conduction_band_of_its_spin_eV": 0.35, "hole_mass_mₑ": 5.4, "hole_masses_by_direction_mₑ": {"at 7° from [101]": 3.3, "at 5° from [10−1]": 4.5, "normal to the ac plane": 32}, "hole_density_of_states_mass_mₑ": 9.6, "effective_density_of_valence_states_at_300_K_per_cm3": 7.5e+20, "distance_to_the_next_valence_band_of_its_spin_eV": 0.01}, "ground_state": {"method": "r²SCAN+U+rVV10", "program": "dft", "energy_above_hull_meV_per_atom": 77, "magnetic_order": "antiferromagnetic", "kind_of_order_is_decided_in_this_method": false}, "notes_on_the_results": {"notes": ["The gap of these bands, 0.40 eV, is well under HSE06's, 1.28, but HSE06 can overstate the gaps of such compounds, so either may be the nearer.", "The real crystal may be a metal, without these band edges.", "The magnetic cell is twice as large as the crystal's primitive cell. That folds the bands, so the next band can be the same one, brought from another wavevector.", "The remaining notes are on the crystal's structure and ground state.", "The crystal's relaxation moved far from the starting structure.", "The magnetic order is undecided, since the lowest states are too close to rank with confidence.", "The gap depends on the order: in r²SCAN+U+rVV10 and on the same k-points, another state, with a net moment of 3.0 μB per formula unit, has a gap that is 0.14 eV narrower.", "The crystal has moments on Cu, which has no U, and in our tests on such compounds the gap in r²SCAN+U+rVV10 was typically a third of HSE06's."], "on_the_method": {"known_error": "We have no test on magnets or on bands as narrow as its electrons' and holes', whose masses depend strongly on the functional and the U, and whose real carriers often hop as small polarons."}}, "run_times": {"this_property": ["r²SCAN+U+rVV10 single point with band energies, 6 runs (18 atoms, 72 k-points, spin-polarised): from 16 s (bands at 1 k-point) to 4.2 min (bands at 320 k-points) on 16 vCPUs, summing to 12 min.", "BoltzTraP2, band interpolation and Boltzmann transport (18 atoms, 18 bands, 552 irreducible k-points): 13 s on 4 vCPUs (AMD EPYC).", "Together these used 3.2 vCPU-hours."]}}